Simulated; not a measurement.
{"formula": "Cu3MnO6", "space_group": "P2_1/c", "property": "orbital make-up of the electronic states", "method": {"name": "r²SCAN+U (U = 3 eV on Cu and 1.7 eV on Mn), with Löwdin's projections of the states", "program": "our DFT code", "known_error": "In our tests on eleven compounds of Cr to Ni, VASP's U, which acts on other orbitals than our DFT code's, gave the d states 1 to 9 points more of the valence edge, in one made the lowest empty state another band's, and moved the d states' centre up by up to 0.4 eV and the anion's p down by up to 0.6 in the five where those were compared, while another choice of orbitals often changes a share by 10 to 60% of itself."}, "notes": ["Our DFT code projects the states on free atoms' orbitals, made orthogonal by Löwdin's method, and our own script averages over energy, so counts and shares are approximate.", "A shell's centre is the mean energy of the middle 80% of its filled states, over all its element's atoms, and its marks are the means around their 10% and 90% points. Its count includes its share of the bonds, so a formally empty shell has one too.", "What a shell has below the lowest energy that is counted, as in the 2s bands of N, O and F, is left out, so its count can be short.", "Energies are from the valence-band top, and states are counted down to −12 eV. A shell may have gaps between its marks, so its centre is a mean and needn't be a level. Weight in a distant band can pull a mark far out, and the centre too.", "The U lowers the filled states of the shell that it acts on and raises the empty ones, so these figures depend on its size.", "The shares of the highest filled and the lowest empty state are means over any states that are degenerate with them. Those within 0.3 eV can differ, since a flatter band nearby can outweigh that state.", "The rest of the states lies in shells that aren't named, such as most elements' outer s, or in no orbital, as between the atoms. Most metals' empty p shells aren't projected on, so their neighbours' counts and shares take in part of that weight.", "The remaining notes are on the crystal's structure and ground state.", "In our tests on ten oxides and oxychlorides of divalent Cu, the gap in r²SCAN with a U missed measured ones by 0.4 eV on average, and was from 1.0 too narrow to 0.4 too wide.", "r²SCAN+U can choose the wrong magnetic order, or give one to a crystal that really has none.", "Where Cu is beyond divalent, the gap and the moments can be false: r²SCAN with a U gave both to LaCuO₃, whose films are paramagnetic metals (Wang et al., arXiv:2504.07369, 2025)."], "caution": "The crystal's structure or ground state is in some doubt; see the notes after the results.", "values": {"filled_shells": {"Cu 3d": {"electrons_per_atom": 9.1, "centre_eV": -4.16, "lower_mark_eV": -6.4, "upper_mark_eV": -1.9}, "Mn 3d": {"electrons_per_atom": 4.8, "centre_eV": -4.18, "lower_mark_eV": -6.5, "upper_mark_eV": -1.5}, "O 2p": {"electrons_per_atom": 5.0, "centre_eV": -3.2, "lower_mark_eV": -6.4, "upper_mark_eV": -0.7}}, "shares_within_0.3_eV_of_the_valence_band_top_percent": {"O 2p": 74, "Cu 3d": 19, "Mn 3d": 4, "the rest": 3}, "shares_within_0.3_eV_of_the_conduction_band_bottom_percent": {"Cu 3d": 46, "O 2p": 45, "Mn 3d": 4, "the rest": 6}, "shares_of_the_highest_filled_state_percent": {"O 2p": 79, "Cu 3d": 12, "Mn 3d": 7, "the rest": 3}, "shares_of_the_lowest_empty_state_percent": {"Cu 3d": 49, "O 2p": 43, "Mn 3d": 3, "the rest": 6}, "other_spins_edge_below_the_valence_band_top_eV": 0.06, "other_spins_edge_above_the_conduction_band_bottom_eV": 2.68, "top_and_bottom_have_opposite_spins": false}, "structure": {"cell": {"a": 4.928, "b": 5, "c": 9.137, "beta": 120.99}, "sites": [["Cu", "2a", 0, 0, 0], ["Cu", "4e", 0.1983, 0.031, 0.7011], ["Mn", "2d", 0.5, 0, 0.5], ["O", "4e", 0.1514, 0.1782, 0.4765], ["O", "4e", 0.1958, 0.7112, 0.3782], ["O", "4e", 0.4377, 0.1376, 0.296]], "relaxed_in": "r²SCAN+U (U = 3 eV on Cu and 1.7 eV on Mn)", "starting_structure": "a calculated one from the Open Quantum Materials Database"}, "ground_state": {"method": "r²SCAN+U", "program": "our DFT code", "energy_above_hull_meV_per_atom": 152, "magnetic_order": "ferrimagnetic", "kind_of_order_is_decided_in_this_method": false}, "notes_on_the_results": {"notes": ["The remaining notes are on the crystal's structure and ground state.", "The magnetic order is undecided, since the lowest states are too close to rank with confidence.", "The gap depends on the order: in r²SCAN+U and on the same k-points, another state, with opposed spins and no net moment, has a gap that is 0.35 eV wider.", "The electrons with a U may settle in several states, and this is the lowest that a search found in this cell."]}, "run_times": {"this_property": ["Our DFT code, r²SCAN+U single point with density of states (20 atoms, 144 k-points, 847-point k-mesh for the density of states, spin-polarised): 2.8 min on 16 vCPUs (AMD EPYC)."]}}